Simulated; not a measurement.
{"material": "amorphous Si₇₅Zr₁₆Mg₉ oxide", "family": "silicate glasses and oxynitrides", "design": {"base": "Si", "second": "Mg", "second_percent": 9, "third": "Zr", "third_percent": 16, "fourth": null, "fourth_percent": 0, "nitrogen": 0}, "nominal_atomic_percent": {"Mg": 3.09, "O": 65.64, "Si": 25.77, "Zr": 5.5}, "method": "One cell of this glass, which learned potentials quenched from the melt and DFT then relaxed. One cell's values scatter about the glass's. Springs kept the hot anions from pairing. So fast a quench leaves more disorder than a real glass has, and the composition may really crystallise or unmix. VASP then calculated the cells in r²SCAN+rVV10 at one k-point, without spin. A cell counts as relaxed if no force is over 0.15 eV/Å. A learned potential proposes how the ions follow a strain or a field, and directions in which it slides are pinned. That can leave one cell's modulus a fifth too high. The moduli are Voigt's averages, an upper bound. Neighbours are counted within 1.32 times the cation's usual distance to its three nearest anions, and their means are over the cations. The mean bond length averages each kind of bond's median. The formation energy is from the elements' crystals and molecules, whose runs had their own cutoff and k-meshes, with no correction. The electrons' responses are plain r²SCAN's. The spectrum is of independent electrons on a finer mesh, with the empty bands raised by HSE06's shift. Tauc's line is fitted where α is 30,000 to 200,000 per cm, and no gap is given where it ends well below the cells' lowest transitions. The index is at 633 nm, from ε∞ in a finite field, with that spectrum's dispersion.", "check_against_measurements": {"summary": "Against measurements on dense films and bulk glasses of oxides and oxynitrides, this method's mean error, and its root-mean-square error in a change, were: density 1% low and 5% (45 cases); Young's modulus 18% low and 21% (29 cases); index 1% high and 3% (34 cases); dielectric constant κ 3% low and 37% (76 cases); Tauc gap 13% low and 23% (31 cases, and 1 with no value). Over amorphous materials of all sorts, they were 1% high and 2% for 50 bond lengths, and 1% high and 13% for 53 coordination numbers. No formation energy or thermal conductivity was compared.", "properties": {"density": {"bar": "met", "least_change_taken_as_resolved": "12%"}, "Young's modulus": {"bar": "missed, with an error in a change of 21% (23% among films), against a bar of 11% and 64% for predicting no change", "least_change_taken_as_resolved": "26%"}, "refractive index": {"bar": "missed, with an error in a change of 4.1% among films, against a bar of 3.5% and 19% for predicting no change", "least_change_taken_as_resolved": "7%"}, "dielectric constant κ": {"bar": "missed, with an error in a change of 37% (45% among films), against a bar of 15% and 90% for predicting no change", "least_change_taken_as_resolved": "57%"}, "Tauc gap": {"bar": "missed, with an error in a change of 23%, against a bar of 9% and 39% for predicting no change", "least_change_taken_as_resolved": "26%"}, "mean bond length": {"bar": "missed, with an error in a change of 2.7% among films, against a bar of 2% and 22% for predicting no change", "least_change_taken_as_resolved": "4%"}, "mean coordination number": {"bar": "missed, with an error in a change of 13% (15% among films), against a bar of 10% and 69% for predicting no change", "least_change_taken_as_resolved": "17%"}}}, "atoms_in_the_cell": {"Mg": 3, "O": 67, "Si": 26, "Zr": 6}, "density_g_per_cm3": 2.713, "youngs_modulus_gpa": 65.706, "mean_coordination": 4.314, "mean_bond_length_angstrom": 1.759, "formation_energy_ev_per_atom": -3.039, "static_dielectric_constant": 5.645, "refractive_index": 1.577, "tauc_gap_ev": 5.689, "bulk_modulus_gpa": 48.819, "shear_modulus_gpa": 25.753, "electronic_dielectric_constant": 2.447, "hse06_gap_between_levels_at_gamma_ev": 4.948, "failures": [], "structure_from_the_learned_potential": {"cubic_cell_side_angstrom": 11.423, "positions_angstrom": {"Mg": [[10.789, 7.874, 4.242], [1.839, 7.724, 7.208], [9.768, 2.04, 2.329]], "O": [[3.604, 4.285, 9.208], [7.969, 4.136, 10.824], [10.271, 5.97, 10.499], [4.543, 9.276, 2.215], [5.717, 9.356, 11.389], [2.009, 1.341, 2.715], [3.053, 9.055, 0.016], [5.265, 4.653, 7.055], [10.469, 0.537, 6.21], [5.694, 2.442, 1.027], [11.381, 7.78, 6.089], [4.747, 0.937, 2.944], [10.155, 11.05, 10.147], [9.24, 8.639, 3.513], [1.585, 1.246, 5.482], [8.296, 1.556, 10.557], [2.643, 6.741, 2.659], [3.181, 6.414, 7.568], [10.371, 9.439, 8.12], [6.898, 7.864, 2.489], [10.451, 0.388, 2.709], [9.635, 8.455, 10.414], [2.806, 3.951, 6.706], [4.89, 7.494, 3.992], [1.076, 10.214, 1.274], [7.279, 1.085, 3.957], [9.608, 5.761, 5.127], [11.304, 3.25, 2.513], [7.693, 6.717, 10.914], [9.316, 7.174, 1.342], [1.927, 9.627, 6.771], [7.121, 6.521, 5.227], [5.459, 4.667, 2.687], [8.981, 7.39, 7.115], [0.07, 4.711, 8.418], [3.673, 5.578, 4.841], [6.29, 9.898, 4.087], [0.937, 3.087, 10.23], [3.457, 3.073, 4.208], [7.144, 3.095, 8.602], [8.241, 9.508, 1.097], [7.861, 10.962, 5.912], [0.929, 7.638, 0.922], [7.948, 5.002, 7.106], [0.045, 7.252, 8.459], [2.776, 10.505, 4.267], [3.483, 3.686, 1.064], [8.647, 0.523, 8.177], [11.037, 3.047, 5.553], [4.207, 0.004, 0.612], [7.579, 10.56, 10.186], [1.429, 4.45, 4.29], [0.705, 9.278, 10.254], [1.399, 4.999, 1.228], [1.514, 6.01, 10.17], [5.613, 4.997, 0.173], [0.028, 6.304, 3.125], [2.457, 7.926, 5.023], [6.623, 3.535, 4.903], [0.523, 9.547, 4.274], [6.696, 0.091, 1.167], [8.908, 3.173, 3.652], [6.33, 5.495, 9.168], [0.461, 2.09, 7.817], [8.399, 2.087, 6.089], [5.234, 0.414, 5.528], [9.812, 3.019, 9.205]], "Si": [[1.876, 9.505, 5.208], [0.085, 5.976, 9.436], [3.332, 7.029, 4.06], [8.306, 2.963, 9.755], [1.158, 6.431, 1.971], [4.324, 9.787, 0.676], [10.617, 9.549, 9.738], [7.806, 2.472, 4.638], [8.884, 0.614, 6.591], [6.622, 11.282, 4.881], [9.26, 7.081, 11.154], [0.233, 1.692, 6.24], [5.317, 0.902, 1.454], [2.768, 4.193, 5.141], [3.693, 4.941, 7.731], [10.467, 8.004, 7.356], [6.889, 5.357, 10.67], [6.664, 4.51, 7.937], [8.694, 0.198, 9.738], [11.39, 3.158, 8.902], [1.44, 9.04, 0.261], [8.471, 8.317, 2.196], [5.11, 3.932, 1.296], [8.432, 6.21, 6.131], [7.073, 10.211, 0.253], [5.709, 8.701, 3.184]], "Zr": [[10.694, 4.372, 4.173], [5.798, 5.229, 4.558], [1.897, 3.271, 2.55], [3.549, 0.915, 4.52], [2.353, 4.352, 10.76], [0.738, 11.12, 2.961]]}}, "structure_relaxed_by_dft": {"cubic_cell_side_angstrom": 11.402, "positions_angstrom": {"Mg": [[10.781, 7.86, 4.237], [1.837, 7.726, 7.208], [9.741, 2.066, 2.278]], "O": [[3.622, 4.273, 9.195], [7.943, 4.142, 10.796], [10.249, 5.95, 10.472], [4.537, 9.257, 2.216], [5.72, 9.312, 11.37], [2.011, 1.34, 2.716], [3.059, 9.003, 0.017], [5.247, 4.648, 7.023], [10.458, 0.514, 6.189], [5.695, 2.436, 1.024], [11.372, 7.766, 6.084], [4.742, 0.929, 2.933], [10.149, 11.047, 10.148], [9.218, 8.609, 3.527], [1.575, 1.23, 5.454], [8.281, 1.561, 10.543], [2.636, 6.748, 2.648], [3.174, 6.413, 7.563], [10.354, 9.439, 8.11], [6.884, 7.83, 2.48], [10.425, 0.412, 2.675], [9.64, 8.445, 10.407], [2.779, 3.949, 6.71], [4.878, 7.473, 3.997], [1.108, 10.198, 1.287], [7.269, 1.072, 3.945], [9.59, 5.761, 5.121], [11.275, 3.268, 2.489], [7.677, 6.725, 10.881], [9.299, 7.139, 1.346], [1.919, 9.629, 6.776], [7.094, 6.518, 5.222], [5.447, 4.654, 2.699], [8.96, 7.394, 7.105], [0.063, 4.709, 8.375], [3.639, 5.569, 4.833], [6.284, 9.866, 4.084], [0.931, 3.1, 10.208], [3.456, 3.072, 4.216], [7.117, 3.083, 8.579], [8.239, 9.474, 1.1], [7.851, 10.928, 5.91], [0.909, 7.627, 0.91], [7.937, 4.999, 7.098], [0.045, 7.252, 8.453], [2.792, 10.48, 4.273], [3.48, 3.67, 1.086], [8.646, 0.529, 8.167], [11.005, 3.029, 5.531], [4.209, 11.393, 0.593], [7.577, 10.534, 10.164], [1.408, 4.438, 4.285], [0.722, 9.281, 10.234], [1.403, 4.996, 1.221], [1.519, 5.993, 10.141], [5.592, 4.998, 0.178], [0.027, 6.299, 3.122], [2.442, 7.914, 5.028], [6.608, 3.52, 4.913], [0.518, 9.542, 4.273], [6.694, 0.076, 1.163], [8.878, 3.176, 3.628], [6.304, 5.491, 9.141], [0.458, 2.079, 7.796], [8.392, 2.076, 6.075], [5.234, 0.411, 5.527], [9.79, 3.021, 9.183]], "Si": [[1.87, 9.498, 5.213], [0.086, 5.962, 9.413], [3.317, 7.024, 4.058], [8.282, 2.964, 9.733], [1.151, 6.424, 1.963], [4.325, 9.753, 0.67], [10.611, 9.546, 9.726], [7.791, 2.463, 4.626], [8.877, 0.602, 6.579], [6.619, 11.249, 4.872], [9.248, 7.067, 11.135], [0.228, 1.68, 6.219], [5.314, 0.891, 1.443], [2.742, 4.183, 5.143], [3.684, 4.937, 7.72], [10.449, 8.002, 7.346], [6.863, 5.366, 10.647], [6.646, 4.501, 7.915], [8.683, 0.204, 9.727], [11.368, 3.156, 8.874], [1.449, 9.025, 0.262], [8.459, 8.285, 2.204], [5.105, 3.925, 1.304], [8.411, 6.212, 6.121], [7.073, 10.174, 0.251], [5.701, 8.671, 3.183]], "Zr": [[10.659, 4.37, 4.157], [5.77, 5.213, 4.582], [1.885, 3.265, 2.542], [3.558, 0.91, 4.52], [2.366, 4.344, 10.742], [0.728, 11.118, 2.963]]}}, "run_times": ["melt and quench on the learned potential PET-MAD-S 1.6 (with VASP's single points, to correct its pressure), 6 runs (99 to 102 atoms): 4,796 to 5,144 s each on 4 vCPUs (AMD EPYC).", "r²SCAN+rVV10 relaxation in VASP, 6 runs (99 to 102 atoms): 381 to 675 s each on 16 vCPUs (AMD EPYC).", "r²SCAN response to a field in VASP, 4 runs (99 to 102 atoms): 1,205 to 3,153 s each on 16 vCPUs (AMD EPYC, Intel Xeon).", "r²SCAN response to a field in VASP (again, by damped steps, as the Born charges had missed their sum rule) (102 atoms): 2,715 s on 16 vCPUs (AMD EPYC).", "r²SCAN+rVV10 force constants in VASP, 4 runs (99 to 102 atoms): 514 to 937 s each on 16 vCPUs (AMD EPYC).", "r²SCAN+rVV10 elastic constants in VASP, 6 runs (99 to 102 atoms): 936 to 3,463 s each on 16 vCPUs (AMD EPYC).", "HSE06 levels in VASP, 4 runs (99 to 102 atoms): 159 to 243 s each on 16 vCPUs (AMD EPYC).", "r²SCAN optical spectrum in VASP, 4 runs (99 to 102 atoms): 601 to 1,092 s each on 16 vCPUs (AMD EPYC)."]}